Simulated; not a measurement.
{"formula": "Ca2MgAu3Ga4", "space_group": "P-4m2", "property": "electric field gradients and quadrupole couplings", "method": {"name": "r²SCAN", "program": "dft", "known_error": "These runs use's own PAW data, which differ from the ground state's."}, "notes": ["The gradients are for atoms at rest. Vzz is the tensor's principal value of largest size. A coupling is the size of eQVzz/h, for the isotope's tabulated quadrupole moment Q (Stone, IAEA, INDC(NDS)-0833, 2021). A site's number counts its element's sites in the structure's order.", "Spin–orbit coupling is left out, which can move the gradients at and beside Au. In our tests it moved some heavy elements' by next to nothing, and Bi's in Bi₂Se₃ by over half."], "caution": "Some of these results are doubtful; see the notes after them.", "structure": {"cell": {"a": 4.199, "c": 11.558}, "sites": [["Ca", "2g", 0, 0.5, 0.2561], ["Mg", "1a", 0, 0, 0], ["Au", "1b", 0.5, 0.5, 0], ["Au", "2g", 0, 0.5, 0.6358], ["Ga", "1c", 0.5, 0.5, 0.5], ["Ga", "1d", 0, 0, 0.5], ["Ga", "2g", 0, 0.5, 0.8535]], "relaxed_in": "r²SCAN", "starting_structure": "a calculated one from the Alexandria database"}, "values": {"sites": {"Ca": {"Vzz_1e21_V_per_m2": 1.8, "asymmetry": 0.27, "isotope": "43Ca", "quadrupole_coupling_size_MHz": 1.78, "highest_NQR_line_MHz": 0.379}, "Mg": {"Vzz_1e21_V_per_m2": -0.55, "asymmetry": 0.0, "isotope": "25Mg", "quadrupole_coupling_size_MHz": 2.64, "highest_NQR_line_MHz": 0.793}, "Au1": {"Vzz_1e21_V_per_m2": -8.91, "asymmetry": 0.0, "Vzz_axis": "along c", "isotope": "197Au", "quadrupole_coupling_size_MHz": 118, "highest_NQR_line_MHz": 58.9}, "Au2": {"Vzz_1e21_V_per_m2": -10.7, "asymmetry": 0.12, "Vzz_axis": "along c (towards a neighbouring Ga)", "isotope": "197Au", "quadrupole_coupling_size_MHz": 142, "highest_NQR_line_MHz": 70.9}, "Ga1": {"Vzz_1e21_V_per_m2": -2.35, "asymmetry": 0.0, "isotope": "69Ga", "quadrupole_coupling_size_MHz": 9.71, "highest_NQR_line_MHz": 4.85}, "Ga2": {"Vzz_1e21_V_per_m2": -2.52, "asymmetry": 0.0, "isotope": "69Ga", "quadrupole_coupling_size_MHz": 10.4, "highest_NQR_line_MHz": 5.21}, "Ga3": {"Vzz_1e21_V_per_m2": -3.7, "asymmetry": 0.38, "isotope": "69Ga", "quadrupole_coupling_size_MHz": 15.3, "highest_NQR_line_MHz": 7.83}}}, "ground_state": {"method": "r²SCAN", "program": "dft", "energy_above_hull_meV_per_atom": 66, "magnetic_order": "none"}, "notes_on_the_results": {"notes": ["By Löwdin's projections in the DFT code, Au1's d orbitals hold 9.64 electrons, and dxy + dx²−y² − (dxz + dyz)/2 − dz² is +0.03, with z along the axis of Vzz; Au2's d orbitals hold 9.56 electrons, and dxy + dx²−y² − (dxz + dyz)/2 − dz² is +0.02, with z along the axis of Vzz. These counts move charge from anions to cations, so they compare only between sites with like neighbours, and to about 0.03 electron. A positive imbalance makes Vzz more positive, but uneven p orbitals, which aren't counted, often outweigh it.", "The gradient at Au1 and Au2 is less sure than the known error says. Those of linear gold(I) were 11 to 38% too small, and those of square-planar gold(III) up to 1.9 mm/s off, most of all where the measured one is near zero.", "At Ca, Mg, Ga1, Ga2 and Ga3, a coarser mesh of k-points may change the gradient by up to a quarter, or by 0.04 × 10²¹ V/m² where it is small."]}, "run_times": {"this_property": ["r²SCAN single point with electric field gradients (10 atoms, 1,960 k-points): 2.8 min on 4 vCPUs (Intel Xeon).", "r²SCAN single point with electric field gradients on a coarser k-mesh as a check (10 atoms, 968 k-points): 54 s on 4 vCPUs (Intel Xeon).", "r²SCAN single point (10 atoms, 432 k-points): 33 s on 4 vCPUs (AMD EPYC).", "Together these used 17 vCPU-minutes."]}}